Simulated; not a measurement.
{"series": "Guests making the same hops into vacancies of amorphous Ti₃₅Si₂₂N₄₃: hop 2, between sites of Ti", "what_changes": "the guest", "about": "These values are gathered from the members' own records, and the series may have further members that aren't given here. A pair of members is compared in the methods that have both. The methods disagree on it if two put it in opposite orders, each by more than any stated margin, and it's otherwise too close to tell if one is within that margin. Signs are counted likewise. A percentage is null where the mean size is within the margin. Agreement between methods doesn't show that they're right.", "quantities": [{"quantity": "the energy of putting the guest on that site, against both elements, in eV", "methods_and_checks": ["Plane-wave PAW DFT, on paths that a learned potential proposed, in cells of 100 to 120 atoms that learned potentials quenched. The other methods are single points on them, and PBEsol's and RPBE's are scaled to their own volumes. This sort of host hasn't been checked. In metallic glasses, changes between guests in the main method's mean activation over the host's own atom missed those in measured activation energies of diffusion by 105% of their size. Sites differ, and one guest's barriers in one host scatter by a median 60% of their mean."]}, {"quantity": "the guest's binding to the vacancy, positive where they attract, in eV", "methods_and_checks": ["Plane-wave PAW DFT, on paths that a learned potential proposed, in cells of 100 to 120 atoms that learned potentials quenched. The other methods are single points on them, and PBEsol's and RPBE's are scaled to their own volumes. This sort of host hasn't been checked. In metallic glasses, changes between guests in the main method's mean activation over the host's own atom missed those in measured activation energies of diffusion by 105% of their size. Sites differ, and one guest's barriers in one host scatter by a median 60% of their mean."]}, {"quantity": "the hop's barrier, in eV", "methods_and_checks": ["Plane-wave PAW DFT, on paths that a learned potential proposed, in cells of 100 to 120 atoms that learned potentials quenched. The other methods are single points on them, and PBEsol's and RPBE's are scaled to their own volumes. This sort of host hasn't been checked. In metallic glasses, changes between guests in the main method's mean activation over the host's own atom missed those in measured activation energies of diffusion by 105% of their size. Sites differ, and one guest's barriers in one host scatter by a median 60% of their mean."]}, {"quantity": "the energy of forming the vacancy beside the guest and making the hop, over that for the host's own atom, in eV", "methods_and_checks": ["Plane-wave PAW DFT, on paths that a learned potential proposed, in cells of 100 to 120 atoms that learned potentials quenched. The other methods are single points on them, and PBEsol's and RPBE's are scaled to their own volumes. This sort of host hasn't been checked. In metallic glasses, changes between guests in the main method's mean activation over the host's own atom missed those in measured activation energies of diffusion by 105% of their size. Sites differ, and one guest's barriers in one host scatter by a median 60% of their mean."]}]}